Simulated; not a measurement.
{"formula": "CeNpN2Te", "space_group": "I4mm", "property": "refractive index and optical absorption", "method": {"name": "r²SCAN by independent particles, moved to HSE06's gap, without excitons, local fields, phonons or spin–orbit coupling", "program": "dft", "known_error": "We have no test on magnets, and in our tests on 54 other crystals with direct gaps over 1.2 eV, it missed the refractive index measured below the gap by 3% on average."}, "notes": ["Spin–orbit coupling, which is left out, splits a partly filled f shell, and may change the gap and this spectrum markedly.", "The onsets share the error of HSE06's gap. We have no test on such magnets, and in our tests on four magnetic dioxides of actinides HSE06 missed the measured gap by 0.3 eV on average.", "The remaining notes are on the crystal's structure and ground state.", "A partly filled 5f shell has several states in r²SCAN, and a calculation can end in one that is up to 0.1 eV per atom above the lowest, with another gap and another ranking of the magnetic orders.", "The ground state's moments on neptunium are the spins alone, without the orbital moments that spin–orbit coupling brings. The real moments on neptunium, and their order, may be quite different, or they may vanish.", "r²SCAN puts the filled 5f levels of neptunium too high and the empty ones too low, so the real gap may be much wider than r²SCAN's.", "With spin–orbit coupling a gap in r²SCAN is usually too narrow, so it needn't be nearer the real one than the gap without.", "r²SCAN can choose the wrong magnetic order, or give one to a crystal that really has none."], "caution": "Some of these results are doubtful; see the notes after them.", "values": {"refractive_index_at_long_wavelengths": 3.57, "electronic_permittivity": 12.7, "refractive_index_at_589_nm": 3.4, "refractive_index_at_589_nm_by_polarisation": {"across c": 3.49, "along c": 3.25}, "birefringence_at_long_wavelengths": 0.356, "birefringence_at_589_nm": 0.317, "abbe_number": null, "onset_of_direct_absorption_at_1_per_μm_eV": 1.39, "onset_above_band_gap_eV": 0.12, "onset_of_direct_absorption_at_10_per_μm_eV": 1.47, "direct_absorption_at_589_nm_per_μm": 35, "efficiency_of_an_ideal_solar_cell_0.5_μm_thick_by_direct_absorption_percent": 30.4}, "structure": {"cell": {"a": 3.972, "c": 12.82}, "sites": [["Ce", "2a", 0, 0, 0], ["Np", "2a", 0, 0, 0.3276], ["N", "4b", 0, 0.5, 0.4089], ["Te", "2a", 0, 0, 0.6598]], "relaxed_in": "r²SCAN", "starting_structure": "a calculated one from the Alexandria database"}, "ground_state": {"method": "r²SCAN", "program": "dft", "energy_above_hull_meV_per_atom": 8, "magnetic_order": "antiferromagnetic", "kind_of_order_is_decided_in_this_method": false}, "notes_on_the_results": {"notes": ["Every transition is moved up by 0.75 eV, which makes the least direct gap 1.32 eV, as in HSE06. The band gap in HSE06 is 1.27 eV, and without phonons nothing is absorbed between the two.", "The transition across r²SCAN's least direct gap is weak: its Kane energy 2|p|²/m is 0.03 eV, as a mean over polarisations (0.04 across c and 0.01 along c). The first transition at that point whose mean Kane energy is 1 eV or more lies 2.65 eV higher.", "The polarisations' onsets lie close together: their spread, from where one reaches 1 per μm to where all do, is 0.06 eV.", "Up to 8 eV, the mean ε₂, smoothed by 0.1 eV, has peaks of 12 at 2.0 eV and 10 at 3.2 eV.", "Light of 589 nm lies above the direct gap, so the index there is the real part of a complex one, which we haven't tested and which can change fast with the wavelength. The mean index doesn't rise from 656 nm to 486, where it is 3.86 and 3.04, so it has no Abbe number.", "Sunlight (AM1.5G) offers 36.6 mA/cm² above the band gap of 1.27 eV, of which a film 500 nm thick on a mirror, with no reflection at its front, absorbs 33.9. With only the radiative loss of a perfect absorber with that gap, a film's efficiency would be 30.4%. That is as uncertain as the absorption near the edge.", "The shift exceeds the gap that it corrects, so the strength of the absorption near the edge is uncertain. Where that absorption is strong, the index is uncertain too, even at long wavelengths. In a magnet one shift for all transitions is crude, and those within an ion's own shell, which colour many such crystals, are missing. Its magnetic order, with its orbitals, has less symmetry than the given structure, and so adds to any difference between polarisations. Domains, or warmth, would average that part out. With Np, spin–orbit coupling could lower the edge by anything from almost nothing to about 1.2 eV, and no value from this spectrum is corrected for that. If p, d or f levels of Np and Te form a band edge, spin–orbit coupling mixes them, which can brighten a weak or forbidden transition, though not one that parity forbids. r²SCAN misplaces the f levels of Ce and Np, so the transitions from or to them are unreliable.", "The order of its spins splits polarisations that the given structure makes alike, so the spread of the onsets is unsure, and the birefringence may owe something to that order.", "The remaining notes are on the crystal's structure and ground state.", "The magnetic order is undecided, since the states that were compared may fill their orbitals differently.", "A distortion to a lower symmetry strains the crystal by up to 1.9% and shifts atoms by up to 0.09 Å, which is averaged out in the structure that is given."]}, "run_times": {"this_property": ["HSE06 single point with band energies, 2 runs (10 atoms, 48 k-points, bands at 7 k-points, spin-polarised): 19 to 20 min each on 16 vCPUs (Intel Xeon).", "PBEsol+U single point, 2 runs (10 atoms, 12 k-points, spin-polarised): 34 s to 4.2 min each on 4 vCPUs (Intel Xeon).", "PBEsol+U search for the lowest filling of the orbitals (10 atoms, 12 k-points, spin-polarised, light settings): 6.6 min on 4 vCPUs (Intel Xeon).", "HSE06 single point with band energies, with its SCF unconverged (10 atoms, 48 k-points, bands at 7 k-points, spin-polarised): 4.3 min on 16 vCPUs (Intel Xeon).", "r²SCAN single point with independent-particle optics, 2 runs (10 atoms, 240 k-points, spin-polarised): 10 min (1 k-point for the optics, 63 empty bands) and 37 min (88 empty bands, k·p interpolation between the k-points) on 16 vCPUs (Intel Xeon).", "Together these used 25 vCPU-hours."]}}